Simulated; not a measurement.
{"formula": "TbNi10Si2", "space_group": "P4/nmm", "property": "magnetic ground state among collinear orders", "method": {"name": "r²SCAN", "program": "our DFT code", "known_error": "On metals of V to Ni other than oxides and halides in our tests, it told rightly whether a magnet has a net moment or is an antiferromagnet in 82 of 96, made strong magnets' net moments 14% too large on average, and gave moments to 13 of 22 that have no magnetic order. Its competing phases and elements may have used any of our builds. Put on one zero, their energies agreed within 0.13 meV per atom in nine of ten, but about one magnetic run in fifty ended in another state."}, "notes": ["The moments are spins alone, and a site's is that within a sphere whose radius is about 0.4 of its atom's shortest bond.", "A label such as Ni1 counts that element's sites, in the structure's order.", "Moments that are too large can reverse the polarisation's sign, as they do in iron.", "Tb is calculated as trivalent, with its 4f electrons held in the core, so their moment and levels are left out. Its PAW file is pslibrary's, regenerated with an added f projector that was set by agreement with VASP.", "In our tests r²SCAN made most magnetic metals' net moments too large, a few by over half. A weak moment can be several times too large, and even a large one may not be real."], "caution": "Some of these results are doubtful; see the notes after them.", "values": {"magnetic_order_without_4f_moments": "ferromagnetic", "kind_of_order_is_decided_in_this_method": false, "net_moment_without_4f_moments_μB_per_formula_unit": 1.0, "magnetisation_without_4f_moments_T": 0.077, "site_moments_without_4f_moments_μB": {"Ni1": 0.09, "Ni2": 0.05, "Ni3": 0.2}, "spin_polarisation_at_fermi_level_percent_without_4f_moments": -33, "list_of_orders": [{"order": "parallel spins", "energy_meV_per_magnetic_atom": 0}, {"order": "spins opposed in none of the Ni3–Ni3 pairs at 2.95 Å and half at 4.05 Å", "energy_meV_per_magnetic_atom": 0.2}, {"order": "spins opposed in none of the Ni3–Ni3 pairs at 2.95 Å and all at 4.05 Å", "energy_meV_per_magnetic_atom": 0.5}, {"order": "parallel spins (0.3 μB on only 1/3 of the Ni)", "energy_meV_per_magnetic_atom": 1.3}]}, "structure": {"origin_choice": 2, "cell": {"a": 8.097, "c": 4.635}, "sites": [["Tb", "2c", 0.25, 0.25, 0.2194], ["Ni", "4d", 0, 0, 0], ["Ni", "8i", 0.25, 0.0245, 0.7285], ["Ni", "8i", 0.25, 0.6035, 0.2378], ["Si", "4e", 0, 0, 0.5]], "relaxed_in": "r²SCAN", "starting_structure": "a measured one from the Crystallography Open Database"}, "measured": ["The measured magnetic order of its Tb atoms is antiferromagnetic, k = (0, 0, 1/2), at 1.6 K, by neutron diffraction, on a powder (Kockelmann et al., The European Physical Journal B, 2002). The calculation holds the 4f electrons of Tb in the core, and so leaves out their moments.", "The measured ordered moment of its Tb atoms is 8.97 μB, at 1.6 K, by neutron diffraction, on a powder (Kockelmann et al., The European Physical Journal B, 2002). The calculation holds the 4f electrons of Tb in the core, and so leaves out their moments.", "A real order can be non-collinear, or repeat over a longer distance than any of the few arrangements that are calculated."], "ground_state": {"method": "r²SCAN", "program": "our DFT code", "energy_above_hull_meV_per_atom": 16}, "notes_on_the_results": {"notes": ["By their coarse meshes of k-points, the list's energies can be several meV off.", "The polarisation is averaged over about 0.1 eV, and is negative since it favours the minority spin.", "The magnetic order is undecided, since the lowest states are too close to rank with confidence. One of them has opposed spins and no net moment, and the values are for another. DFT often gives a metal weak moments, outside its 4f shells, that the real one lacks, so this one's may not be real. In the real crystal, ordered 4f spins can induce such weak moments, and set their order.", "No state is clearly lower than this one, of those found from 38 collinear starts. The list's distances and energies, per magnetic atom, are from rougher runs with fewer k-points, on the structure relaxed from parallel spins. With the two compared states relaxed and with the full k-points, the best other state lies 0.6 meV per magnetic atom lower. That is so slight that parallel spins are shown by convention. The list leaves out further states, from +1.6 up. The atoms that count as magnetic here are 2/5 of the Ni."]}}